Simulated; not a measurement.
{"formula": "Mg2SnNb2O8", "space_group": "C2/c", "property": "band gap", "method": {"name": "HSE06, without phonons or spin–orbit coupling, but for the values that name the coupling", "program": "dft", "known_error": "In our tests on 25 oxides of early transition metals to which it gave 2 to 4 eV, HSE06 missed the measured gap, mostly an edge of absorption, by 0.4 eV on average, and was usually too wide."}, "notes": ["HSE06's band edges were sought on its k-mesh, at points where the ground state's bands lie at or near their edges, and where its own levels pointed to a narrower gap. So a place that symmetry doesn't fix is usually taken from those bands, and is only rough.", "The change that spin–orbit coupling makes to the gap is from HSE06 made self-consistent with it.", "Coordinates of k are in the reciprocal axes of the conventional cell."], "values": {"band_gap_eV": 3.41, "gap_type": "indirect, but nearly direct", "valence_top_at": "near k = (1, 0.33, 0)", "conduction_bottom_at": "near k = (0.5, 0.47, 0.21)", "least_direct_gap_eV": 3.44, "least_direct_gap_at": "near k = (1, 0.33, 0)", "band_gap_with_spin_orbit_eV": 3.39, "gap_type_with_spin_orbit": "indirect", "least_direct_gap_with_spin_orbit_eV": 3.43}, "structure": {"cell": {"a": 20.671, "b": 5.995, "c": 5.234, "beta": 91.21}, "sites": [["Mg", "8f", 0.2314, 0.1387, 0.2453], ["Sn", "4e", 0, 0.1991, 0.25], ["Nb", "8f", 0.1269, 0.3254, 0.7281], ["O", "8f", 0.0695, 0.1159, 0.6117], ["O", "8f", 0.0834, 0.4186, 0.032], ["O", "8f", 0.1926, 0.3889, 0.4504], ["O", "8f", 0.1957, 0.1456, 0.8825]], "relaxed_in": "r²SCAN", "starting_structure": "a calculated one from the Materials Project"}, "ground_state": {"method": "r²SCAN", "program": "dft", "energy_above_hull_meV_per_atom": 93, "band_gap_eV": 2.63, "band_gap_with_spin_orbit_eV": 2.61, "magnetic_order": "none"}, "run_times": {"this_property": ["HSE06 single point with band energies, 2 runs (26 atoms): 17 s (12 k-points, bands at 2 k-points) and 22 s (36 k-points, bands at 4 k-points) on 16 vCPUs (AMD EPYC).", "HSE06+SOC single point with band energies (26 atoms, 12 k-points, bands at 2 k-points): 69 s on 32 vCPUs (AMD EPYC).", "Together these used 47 vCPU-minutes."]}}